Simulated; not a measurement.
{"formula": "Cs2ZrAs2O6", "space_group": "P-3m1", "property": "refractive index and optical absorption", "method": {"name": "r²SCAN by independent particles, moved to HSE06's gap, without excitons, local fields, phonons or spin–orbit coupling", "program": "dft", "known_error": "In our tests on 54 crystals with direct gaps over 1.2 eV, it missed the refractive index measured below the gap by 3% on average, while Abbe numbers were about a quarter too high, and absorption near the edge was often only half the measured."}, "notes": ["The remaining notes are on the crystal's structure and ground state.", "The gap in r²SCAN is typically 20 to 30% too narrow, by our tests."], "structure": {"cell": {"a": 5.729, "c": 7.246}, "sites": [["Cs", "2d", "1/3", "2/3", 0.3922], ["Zr", "1a", 0, 0, 0], ["As", "2d", "1/3", "2/3", 0.9323], ["O", "6i", 0.1727, 0.8273, 0.8229]], "relaxed_in": "r²SCAN", "starting_structure": "a calculated one, made by putting other elements into a structure from the Materials Project or the Crystallography Open Database and relaxing it with the learned potential PET-OMat"}, "values": {"refractive_index_at_long_wavelengths": 1.87, "electronic_permittivity": 3.5, "refractive_index_at_589_nm": 1.91, "refractive_index_at_589_nm_by_polarisation": {"across c": 1.94, "along c": 1.84}, "birefringence_at_long_wavelengths": 0.093, "birefringence_at_589_nm": 0.106, "abbe_number": 32, "onset_of_direct_absorption_at_1_per_μm_eV": 4.55, "onset_above_band_gap_eV": 0.17, "onset_of_direct_absorption_at_10_per_μm_eV": 4.9, "direct_absorption_at_589_nm_per_μm": 0, "efficiency_of_an_ideal_solar_cell_0.5_μm_thick_by_direct_absorption_percent": 0.0}, "ground_state": {"method": "r²SCAN", "program": "dft", "energy_above_hull_meV_per_atom": 28, "magnetic_order": "none"}, "notes_on_the_results": {"notes": ["Every transition is moved up by 0.86 eV, which makes the least direct gap 4.55 eV, as in HSE06. The band gap in HSE06 is 4.38 eV, and without phonons nothing is absorbed between the two.", "The transition across r²SCAN's least direct gap, at L, is weak: its Kane energy 2|p|²/m is 0.55 eV, as a mean over polarisations (0.81 across c and 0.04 along c). The first transition at that point whose mean Kane energy is 1 eV or more lies 1.50 eV higher.", "Some polarisation reaches 1 per μm at 4.55 eV, and at 5.07 eV all of them do, a spread of 0.52 eV. By axis, it is first reached at 4.55 eV across c and 5.07 eV along c.", "Up to 12 eV, the mean ε₂, smoothed by 0.1 eV, has 5 peaks, of which the lowest in energy and the most prominent are 1.3 at 5.1 eV, 4.3 at 6.8 eV, 3.3 at 7.9 eV and 4.1 at 9.1 eV.", "The onsets share the error of HSE06's gap. In our tests on crystals other than halides to which it gave 4 to 6 eV, HSE06 missed 14 measured band gaps by 0.4 eV on average, nearly always too narrow, and 28 edges of absorption by as much, either way."]}, "run_times": {"this_property": ["HSE06 single point with band energies (11 atoms, 36 k-points, bands at 4 k-points): 12 s on 16 vCPUs (AMD EPYC).", "r²SCAN single point with independent-particle optics (11 atoms, 100 k-points, 94 bands, k·p interpolation between the k-points): 49 s on 4 vCPUs (Intel Xeon).", "r²SCAN single point with independent-particle optics (11 atoms, 100 k-points, 1 k-point for the optics, 28 empty bands): 21 s on 4 vCPUs (Intel Xeon).", "Together these used 7.9 vCPU-minutes."]}}